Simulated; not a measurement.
{"formula": "ZnSc4N2S", "space_group": "P-6m2", "property": "vacancy", "of": {"defect": "Sc vacancy", "site": ["Sc", "2g", 0, 0, 0.3618], "charge": 0}, "method": {"name": "r²SCAN supercell, relaxed in a fixed cell", "program": "dft", "known_error": "In 25 pure metals the vacancy's energy was 0.3 eV from the measured one on average and up to 1.1 eV off; no alloy or metallic compound was checked, and of magnetic compounds only two oxides, whose O vacancies were 0.3 and 0.9 eV too high."}, "notes": ["It is in a supercell of 72 atoms that repeats every 9.9 Å.", "In the compound the chemical potential of Sc is at most its element's, and wherever it is lower, the vacancy costs less by as much.", "An element's sites are numbered in the order in which the structure lists them."], "values": {"formation_energy_with_its_atom_put_in_its_element_eV": 3.07, "the_same_with_no_atom_moved_eV": 4.38, "element_as": "hcp Sc (space group P6_3/mmc, ferromagnetic in r²SCAN, unlike the real metal; the moments lower that metal by about 40 meV per Sc atom)", "change_of_net_moment_muB": 0.0}, "structure": {"cell": {"a": 3.3, "c": 12.816}, "sites": [["Zn", "1a", 0, 0, 0], ["Sc", "2g", 0, 0, 0.3618], ["Sc", "2h", "1/3", "2/3", 0.1727], ["N", "2i", "2/3", "1/3", 0.2719], ["S", "1d", "1/3", "2/3", 0.5]], "relaxed_in": "r²SCAN", "starting_structure": "a calculated one from the Open Quantum Materials Database"}, "ground_state": {"method": "r²SCAN", "program": "dft", "energy_above_hull_meV_per_atom": 107, "magnetic_order": "none"}, "notes_on_the_results": {"notes": ["Of the sites that DFT relaxed, the cheapest is Sc1.", "Relaxing moves the nearest atoms: 3 N by 0.21 Å outwards; 3 S by 0.02 Å outwards. The distances that shorten by 0.4 Å or more, to under 3.6 Å, are 3 Zn–Zn from 3.30 to 2.84 Å.", "A learned potential (PET-OMat) gave DFT its first guesses, and found no other low minimum by pushing the atoms around this vacancy. Also relaxed: Sc2, 0.05 eV higher (its largest move is Zn's 0.33 Å and its shortest new contact is Zn–Zn at 2.72 Å)."]}, "run_times": {"this_property": ["The learned potential PET-OMat, relaxations of a supercell with a vacancy (71 atoms, 2 defect positions): 57 s on 16 vCPUs (AMD EPYC).", "r²SCAN relaxation in a fixed cell, 4 runs (3×3×3 k-mesh): from 29 s (71 atoms, 5 steps) to 2.4 min (71 atoms, 7 steps) on 16 vCPUs, summing to 4.9 min.", "r²SCAN single point, 10 runs (71 atoms): from 38 s (3×3×3 k-mesh) to 4.0 min (3×3×3 k-mesh, spin-polarised) on 16 vCPUs, summing to 23 min.", "r²SCAN single point, 2 runs (8 atoms): 13 s (243 k-points) and 38 s (1,620 k-points) on 4 vCPUs (Intel Xeon).", "Together these used 7.8 vCPU-hours.", "Its runs, timed or not, include those on the perfect crystal, but not any shared ones behind its element's energy."]}}